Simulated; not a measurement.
{"step": "CoH* → Co* + H*", "face": "CoSi₂(111)", "about": "Part of a network of reactions for the thermal atomic layer deposition of CoSi2 on itself. The slab was cut from the crystal at rev-vdW-DF2's lattice (a = 5.349 Å), and is 10.7 Å thick, with its lowest 50% of atoms held and Si outermost. In rev-vdW-DF2 it had the lowest surface energy of 18 endings of 9 low-index faces that aren't polar, each in its smallest cell, at chemical potentials midway between those of the film's equilibria with its two neighbouring solids. In rev-vdW-DF2's tests of this slab with Cl, CO and an adatom, a finer k-mesh than the energies' moved an energy of adsorption by up to 0.02 eV (1.6%), a wider cell (where the site was the same) by 0.01 eV (1.2%), and more held layers by 0.09 eV (7.5%), where the percentages are of those energies' mean size.", "method": "Plane-wave PAW DFT in our DFT code. rev-vdW-DF2 made the structures and vibrations, from starts that learned potentials proposed, and r²SCAN+rVV10, optB88-vdW and RPBE are single points on those structures. optB88-vdW is close kin to rev-vdW-DF2, so their agreement shows little, and RPBE has no dispersion, so it binds large fragments too weakly. A star marks what is adsorbed. Each fragment is alone in its cell on a clean face, where a film that grows is crowded and rough. Energies are electronic, with no zero-point energy unless they say so. The slab is Co36Si72, with its lowest 54 atoms held, in a cell of 1.12 nm² by 25 Å, with a dipole correction. Its k-mesh is 2×2 shifted for structures and 3×3 shifted for energies, which are extrapolated from a Gaussian smearing of 0.2 eV. Each energy had a search for lower electronic states. rev-vdW-DF2's also tested for a magnet, and the other methods have spin only where it found one. Wavenumbers are with the slab held still, so by the reduced mass the stretch of a bond to one of its atoms is too low, by up to about half where that atom is much the lighter. Reactants and products are each at their lowest found, and apart, from runs that aren't among those timed here. Atoms count as bonded within 1.22 times the sum of their covalent radii plus 0.1 Å, and hollows of different stacking aren't told apart.", "search": "The learned potential PET-MAD began 18 scans and 40 guesses with the bonds half made, and refined the lowest, which it also tried at 24 other places. Another learned potential climbed from 32 copies of the lowest tops. DFT tried 1 of the lowest paths, and a lower one may exist. Moves between sites and conformers are taken to be faster than the step. One calculator jumped between all these structures, which is the likely cause of any warning on its trajectory's energy.", "known_errors": ["Against 15 barriers of small molecules on Ru, Rh, Ir and NiAl, derived from measurements (three are those of functionals that match molecular beams, one of them RPBE), the mean absolute error was 0.41 eV (46% of the mean size) in rev-vdW-DF2, 0.50 (55%) in r²SCAN+rVV10, 0.35 (39%) in optB88-vdW and 0.16 (18%) in RPBE. On average rev-vdW-DF2 put the 7 from the gas 0.56 eV (77%) too low, the 5 splittings on the surface 0.29 eV (31%) too low and the 3 recombinations 0.28 eV (22%) too high. In rev-vdW-DF2, 29 differences between them of over 0.2 eV (0.87 on average) were 58% off, and 86% had the right sign. So rev-vdW-DF2 missed our pass mark (0.2 eV and 25%, with differences under 50% off and 85% right in sign). RPBE met it. Trends between faces are barely tested. No measured case had a halogen, a precursor or a large ligand, or was on Mo or a silicide.", "In all 26 whole reactions that were checked against tabulated enthalpies (of metal halides, carbonyls and RuO₄), all four methods put the way from the gaseous precursor to the film too far uphill, by a mean 1.6 to 1.9 eV a molecule (47% to 57% of the mean size). Their spread doesn't show this error, and how it's shared among the steps is unknown.", "A random 162 steps were searched again on PET-MAD alone, about three times as hard and from another seed. In rev-vdW-DF2 its top was over 0.1 eV lower (about 14% of a typical barrier) in 24, and that much higher in 11. Only 10 of the lower ones were converged saddles that lead to the products, and those were at most 0.5 eV lower.", "As a test of the program alone, VASP made r²SCAN+rVV10 single points on the same structures for 1099 steps of smaller fragments without spin. Its barriers differed from our DFT code's by a mean 0.004 eV (0.6% of their mean size), and by at most 0.03."], "outcome": "The top is a saddle that was converged on DFT's forces, with a negative curvature along its mode. DFT relaxations from its two sides gave the structures before and after it. Those could stop at 0.05 eV/Å, so either may be a shelf and no true minimum.", "top_above_the_reactants_eV": {"rev-vdW-DF2": 0.19, "r²SCAN+rVV10": 0.0, "optB88-vdW": 0.18, "RPBE": 0.17, "range": "0.19 eV, 141% of their mean size (0.19 eV without RPBE)"}, "reaction_energy_eV": {"rev-vdW-DF2": -0.14, "r²SCAN+rVV10": -0.4, "optB88-vdW": -0.17, "RPBE": -0.2, "range": "0.26 eV, 114% of their mean size (0.26 eV without RPBE)", "signs": "agree"}, "rates": {"about": "By transition-state theory, at kT/h over the highest in free energy of the top and the two sides, with no tunnelling, diffusion or count of equivalent paths. Where two fragments meet, a constant is per site, and is to be multiplied by both coverages. The adsorbate's atoms vibrate harmonically on a rigid slab, with imaginary modes and those under 50 cm⁻¹ raised to that, which understates the entropy of what is loosely bound.", "°C": [200, 300, 400], "forward": {"rev-vdW-DF2_zero_point_change_to_the_top_eV": -0.03, "rev-vdW-DF2_prefactor_over_the_top_at_300_°C_per_s": "1.1e+13", "log10_rate_constant_per_s": {"rev-vdW-DF2": [11.3, 11.6, 11.9], "r²SCAN+rVV10": [13.0, 13.1, 13.1], "optB88-vdW": [11.4, 11.7, 12.0], "RPBE": [11.5, 11.8, 12.0], "range": [1.7, 1.5, 1.2], "range_without_RPBE": [1.7, 1.5, 1.2]}}, "backward": {"rev-vdW-DF2_zero_point_change_to_the_top_eV": -0.06, "rev-vdW-DF2_prefactor_over_the_top_at_300_°C_per_s": "2.4e+13", "log10_rate_constant_per_s": {"rev-vdW-DF2": [10.4, 11.0, 11.4], "r²SCAN+rVV10": [9.3, 10.1, 10.7], "optB88-vdW": [10.2, 10.8, 11.2], "RPBE": [10.0, 10.6, 11.1], "range": [1.1, 0.9, 0.7], "range_without_RPBE": [1.1, 0.9, 0.7]}}}, "in_rev-vdW-DF2": {"apart": {"CoH*": "Co to 3 Co and 4 Si; H to 1 Co", "Co*": "Co to 3 Co and 4 Si", "H*": "H to 1 Co and 1 Si"}, "along_the_path": {"before": {"eV_against_the_top_on_the_structures_mesh": -0.2, "parting_Co1–H2_Å": 1.63, "bonded": "Co to 3 Co and 4 Si; H to 1 Co"}, "top": {"eV_against_the_top_on_the_structures_mesh": 0.0, "parting_Co1–H2_Å": 2.29, "bonded": "Co to 3 Co and 4 Si; H to 1 Co"}, "after": {"eV_against_the_top_on_the_structures_mesh": -0.19, "parting_Co1–H2_Å": 3.06, "bonded": "Co to 3 Co and 4 Si; H to 1 Co and 1 Si"}}, "at_the_top": {"bonds_to_the_slab_Å": {"Co1–Si(s)": [2.18, 2.29, 2.3, 2.31], "Co1–Co(s)": [2.48, 2.52, 2.52], "H2–Co(s)": [1.54]}, "bader_charge_e": -0.42, "bader_charges_e": {"Co1": -0.25, "H2": -0.17}, "work_function_eV": {"clean": 5.15, "with_it": 4.98}, "d_band_centre_of_the_bonded_atoms_when_clean_eV": -1.26, "moment_of_the_cell_μB": 0.55, "largest_move_of_a_slab_atom_Å": 0.17, "wavenumbers_cm-1": "574i 142 201 203 230 1700", "structure_Å": "Co1 0.00 0.00 0.62; H2 -1.99 -1.08 0.98; Si(s) -0.01 -0.01 -1.56; Co(s) 1.90 -1.08 -0.64; Co(s) 0.02 2.18 -0.64; Co(s) -1.89 -1.10 -0.56; Si(s) 0.07 -2.25 0.12; Si(s) -1.91 1.19 0.13; Si(s) 1.94 1.12 0.16"}}, "run_times": ["a search for a fragment's poses with the learned potential PET-MAD (110 atoms): 146 s on 16 vCPUs (AMD EPYC).", "a search for a step's saddles with the learned potential PET-MAD (110 atoms): 1,682 s on 16 vCPUs (AMD EPYC).", "rev-vdW-DF2 search for a saddle and its ends in our DFT code, with the learned potential PET-MAD choosing the steps (110 atoms): 341 s on 16 vCPUs (AMD EPYC).", "rev-vdW-DF2 relaxation of a slab in our DFT code (108 atoms): 32 s on 16 vCPUs (AMD EPYC).", "rev-vdW-DF2 single point on a slab in our DFT code, with a search for lower electronic states, 3 runs (108 to 110 atoms): 21 to 389 s each on 16 vCPUs (AMD EPYC).", "r²SCAN+rVV10 single point on a slab in our DFT code, with a search for lower electronic states (108 atoms): 135 s on 16 vCPUs (AMD EPYC).", "optB88-vdW single point on a slab in our DFT code, with a search for lower electronic states (108 atoms): 38 s on 16 vCPUs (AMD EPYC).", "RPBE single point on a slab in our DFT code, with a search for lower electronic states (108 atoms): 31 s on 16 vCPUs (AMD EPYC).", "searches for saddles and their ends with a learned potential, and not DFT (110 atoms): 5 s on one shared H100.", "r²SCAN+rVV10 single point on a slab in our DFT code, with a search for lower electronic states (110 atoms): 280 s on 32 vCPUs (Intel Xeon).", "optB88-vdW single point on a slab in our DFT code, with a search for lower electronic states (110 atoms): 158 s on 32 vCPUs (AMD EPYC).", "RPBE single point on a slab in our DFT code, with a search for lower electronic states (110 atoms): 164 s on 32 vCPUs (AMD EPYC).", "rev-vdW-DF2 force constants of an adsorbate by finite differences in our DFT code (110 atoms): 217 s on 16 vCPUs (Intel Xeon)."]}